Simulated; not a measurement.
{"formula": "AcNiSbH", "space_group": "P3m1", "property": "orbital make-up of the electronic states", "method": {"name": "r²SCAN, with Löwdin's projections of the states", "program": "our DFT code", "known_error": "In our tests on 61 crystals, our DFT code and VASP agreed within 0.05 eV on a centre and 1 point on a share nine times in ten, but another choice of orbitals often changes a share by 10 to 60% of itself, and typically moves a centre by 0.1 eV, or by 0.3 for an early metal's d and 0.7 for a metal's p."}, "notes": ["Our DFT code projects the states on free atoms' orbitals, made orthogonal by Löwdin's method, and our own script averages over energy, so counts and shares are approximate.", "A shell's centre is the mean energy of the middle 80% of its filled states, over all its element's atoms, and its marks are the means around their 10% and 90% points. Its count includes its share of the bonds, so a formally empty shell has one too.", "Energies are from the Fermi level, and states are counted down to −12 eV, or −17 for Ac 6d, Sb 5s and Sb 5p. A shell may have gaps between its marks, so its centre is a mean and needn't be a level. Weight in a distant band can pull a mark far out, and the centre too.", "Densities of states are of both spins, and are converged to about 5%, except beside narrow peaks and in dips. Those at the Fermi level are averaged over about 0.1 eV, so beside a steep edge they take in its tail.", "The rest of the states lies in shells that aren't named, such as most elements' outer s, or in no orbital, as between the atoms. Most metals' empty p shells aren't projected on, so their neighbours' counts and shares take in part of that weight.", "The d shell of Ac is wide enough to take in part of the neighbours' states, so its weight in the filled states and at the Fermi level can be too high.", "The f shell of Ac is empty in the free atom, so its count is mixed in from other states, and its weight in the filled states and at the Fermi level depends much on the projection.", "These states are calculated without spin–orbit coupling, which would split Sb 5p."], "values": {"filled_shells": {"Ac 6d": {"electrons_per_atom": 2.2, "centre_eV": null, "lower_mark_eV": null, "upper_mark_eV": -0.5}, "Ac 5f": {"electrons_per_atom": 0.5, "centre_eV": -2.86, "lower_mark_eV": -7.9, "upper_mark_eV": -0.4}, "Ni 3d": {"electrons_per_atom": 8.9, "centre_eV": -1.62, "lower_mark_eV": -3.1, "upper_mark_eV": -0.6}, "Sb 5s": {"electrons_per_atom": 1.4, "centre_eV": -9.4, "lower_mark_eV": -10.1, "upper_mark_eV": -7.5}, "Sb 5p": {"electrons_per_atom": 3.7, "centre_eV": -2.68, "lower_mark_eV": -4.9, "upper_mark_eV": -0.7}, "H 1s": {"electrons_per_atom": 1.1, "centre_eV": -5.22, "lower_mark_eV": -5.9, "upper_mark_eV": -2.3}}, "states_at_the_fermi_level_per_eV_per_atom": 0.45, "mean_states_per_eV_per_atom_in_ranges_from_the_fermi_level": {"−1.5 to 0 eV": 0.96, "−0.3 to 0 eV": 0.52, "0 to 0.3 eV": 0.39, "0 to 1.5 eV": 0.19}, "shares_at_the_fermi_level_percent": {"Ni 3d": 45, "Ac 6d": 23, "Sb 5p": 19, "Ac 5f": 6, "H 1s": 4, "the rest": 4}, "states_at_the_fermi_level_per_eV_per_atom_of_its_element": {"Ac 6d": 0.4, "Ac 5f": 0.1, "Ni 3d": 0.8, "Sb 5s": 0.005, "Sb 5p": 0.34, "H 1s": 0.072}}, "structure": {"cell": {"a": 4.451, "c": 4.626}, "sites": [["Ac", "1a", 0, 0, 0], ["Ni", "1b", "1/3", "2/3", 0.4262], ["Sb", "1c", "2/3", "1/3", 0.5086], ["H", "1b", "1/3", "2/3", 0.0886]], "relaxed_in": "r²SCAN", "starting_structure": "a calculated one from the Alexandria database"}, "ground_state": {"method": "r²SCAN", "program": "our DFT code", "energy_above_hull_meV_per_atom": 0, "magnetic_order": "none"}, "notes_on_the_results": {"notes": ["Part of Ac 6d lies far down, among the s bands, which pull its lower mark down to −8.3 eV, and can pull its centre too, which comes out at −3.10 eV, so neither is given as a value.", "Within 1.5 eV of the Fermi level the density of states, per eV and atom and averaged over about 0.1 eV, is highest (2.05) at the lower end of that range. Within 1.5 eV of the Fermi level it is lowest (0.007) at +0.90 eV."]}, "run_times": {"this_property": ["Our DFT code, r²SCAN single point with density of states (4 atoms, 648 k-points, 4,046-point k-mesh for the density of states): 33 s on 4 vCPUs (AMD EPYC)."]}}